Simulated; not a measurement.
{"step": "SiCl2CH3* → SiClCH3* + Cl*", "face": "tetragonal MoSi₂(110)", "about": "Part of a network of reactions for the thermal atomic layer deposition of MoSi2 on itself. The slab was cut from the crystal at rev-vdW-DF2's lattice (a = 3.215, c = 7.867 Å), and is 6.8 Å thick, with its lowest 50% of atoms held and Mo and Si outermost. In rev-vdW-DF2 its surface energy is 8% above that of the lowest face that was tried, (112), at chemical potentials midway between those of the film's equilibria with its two neighbouring solids. In rev-vdW-DF2's tests of this slab with Cl, CO and an adatom, a finer k-mesh than the energies' moved an energy of adsorption by up to 0.005 eV (0.2%), a wider cell (where the site was the same) by 0.007 eV (0.3%), and more held layers by 0.04 eV (2.1%), where the percentages are of those energies' mean size. The film is taken to be this form of the crystal, though it may grow in another, or be amorphous.", "method": "Plane-wave PAW DFT in our DFT code. rev-vdW-DF2 made the structures and vibrations, from starts that learned potentials proposed, and r²SCAN+rVV10, optB88-vdW and RPBE are single points on those structures. optB88-vdW is close kin to rev-vdW-DF2, so their agreement shows little, and RPBE has no dispersion, so it binds large fragments too weakly. A star marks what is adsorbed. Each fragment is alone in its cell on a clean face, where a film that grows is crowded and rough. Energies are electronic, with no zero-point energy unless they say so. The slab is Mo28Si56, with its lowest 42 atoms held, in a cell of 1.25 nm² by 25 Å, with a dipole correction. Its k-mesh is 2×2 shifted for structures and 3×3 for energies, which are extrapolated from a Gaussian smearing of 0.2 eV. Each energy had a search for lower electronic states. rev-vdW-DF2's also tested for a magnet, and the other methods have spin only where it found one. Wavenumbers are with the slab held still, so by the reduced mass the stretch of a bond to one of its atoms is too low, by up to about half where that atom is much the lighter. Reactants and products are each at their lowest found, and apart, from runs that aren't among those timed here. Atoms count as bonded within 1.22 times the sum of their covalent radii plus 0.1 Å, and hollows of different stacking aren't told apart.", "search": "The learned potential PET-MAD began 18 scans and 40 guesses with the bonds half made, and refined the lowest, which it also tried at 24 other places. Another learned potential climbed from 32 copies of the lowest tops. DFT tried 4 of the lowest paths, and a lower one may exist. Moves between sites and conformers are taken to be faster than the step. One calculator jumped between all these structures, which is the likely cause of any warning on its trajectory's energy.", "known_errors": ["Against 15 barriers of small molecules on Ru, Rh, Ir and NiAl, derived from measurements (three are those of functionals that match molecular beams, one of them RPBE), the mean absolute error was 0.41 eV (46% of the mean size) in rev-vdW-DF2, 0.50 (55%) in r²SCAN+rVV10, 0.35 (39%) in optB88-vdW and 0.16 (18%) in RPBE. On average rev-vdW-DF2 put the 7 from the gas 0.56 eV (77%) too low, the 5 splittings on the surface 0.29 eV (31%) too low and the 3 recombinations 0.28 eV (22%) too high. In rev-vdW-DF2, 29 differences between them of over 0.2 eV (0.87 on average) were 58% off, and 86% had the right sign. So rev-vdW-DF2 missed our pass mark (0.2 eV and 25%, with differences under 50% off and 85% right in sign). RPBE met it. Trends between faces are barely tested. No measured case had a halogen, a precursor or a large ligand, or was on Mo or a silicide.", "A random 162 steps were searched again on PET-MAD alone, about three times as hard and from another seed. In rev-vdW-DF2 its top was over 0.1 eV lower (about 14% of a typical barrier) in 24, and that much higher in 11. Only 10 of the lower ones were converged saddles that lead to the products, and those were at most 0.5 eV lower.", "As a test of the program alone, VASP made r²SCAN+rVV10 single points on the same structures for 1099 steps of smaller fragments without spin. Its barriers differed from our DFT code's by a mean 0.004 eV (0.6% of their mean size), and by at most 0.03."], "outcome": "The top is a saddle that was converged on DFT's forces, with a negative curvature along its mode. DFT relaxations from its two sides gave the structures before and after it. Those could stop at 0.05 eV/Å, so either may be a shelf and no true minimum.", "top_above_the_reactants_eV": {"rev-vdW-DF2": 0.1, "r²SCAN+rVV10": 0.06, "optB88-vdW": 0.05, "RPBE": -0.05, "range": "0.15 eV, of values near zero (0.05 eV without RPBE)"}, "reaction_energy_eV": {"rev-vdW-DF2": -0.19, "r²SCAN+rVV10": -0.35, "optB88-vdW": -0.2, "RPBE": -0.33, "range": "0.16 eV, 60% of their mean size (0.16 eV without RPBE)", "signs": "agree"}, "rates": {"about": "By transition-state theory, at kT/h over the highest in free energy of the top and the two sides, with no tunnelling, diffusion or count of equivalent paths. Where two fragments meet, a constant is per site, and is to be multiplied by both coverages. The adsorbate's atoms vibrate harmonically on a rigid slab, with imaginary modes and those under 50 cm⁻¹ raised to that, which understates the entropy of what is loosely bound.", "°C": [200, 300, 400], "forward": {"rev-vdW-DF2_zero_point_change_to_the_top_eV": -0.01, "rev-vdW-DF2_prefactor_over_the_top_at_300_°C_per_s": "1.3e+13", "log10_rate_constant_per_s": {"rev-vdW-DF2": [12.2, 12.3, 12.5], "r²SCAN+rVV10": [12.6, 12.7, 12.8], "optB88-vdW": [12.6, 12.7, 12.8], "RPBE": [13.0, 13.1, 13.1], "range": [0.8, 0.8, 0.6], "range_without_RPBE": [0.4, 0.4, 0.3]}}, "backward": {"rev-vdW-DF2_zero_point_change_to_the_top_eV": -0.01, "rev-vdW-DF2_prefactor_over_the_top_at_300_°C_per_s": "3.7e+12", "log10_rate_constant_per_s": {"rev-vdW-DF2": [9.6, 10.1, 10.5], "r²SCAN+rVV10": [8.3, 9.1, 9.6], "optB88-vdW": [9.9, 10.4, 10.7], "RPBE": [8.9, 9.6, 10.1], "range": [1.6, 1.3, 1.1], "range_without_RPBE": [1.6, 1.3, 1.1]}}}, "in_rev-vdW-DF2": {"apart": {"SiCl2CH3*": "Si to 1 Mo and 1 Si; Cl to 1 Mo (×2)", "SiClCH3*": "Si to 2 Mo and 2 Si; Cl to 1 Mo", "Cl*": "Cl to 1 Mo"}, "along_the_path": {"before": {"eV_against_the_top_on_the_structures_mesh": -0.03, "parting_Si5–Cl7_Å": 2.43, "bonded": "Si to 1 Mo; Cl to 1 Mo"}, "top": {"eV_against_the_top_on_the_structures_mesh": 0.0, "parting_Si5–Cl7_Å": 2.92, "bonded": "Si to 1 Mo; Cl to 1 Mo"}, "after": {"eV_against_the_top_on_the_structures_mesh": -0.07, "parting_Si5–Cl7_Å": 3.9, "bonded": "Si to 1 Mo; Cl to 1 Mo"}}, "at_the_top": {"bonds_to_the_slab_Å": {"Si5–Mo(s)": [2.44], "Cl7–Mo(s)": [2.5]}, "own_bonds_Å": {"C1–H2": 1.1, "C1–H3": 1.1, "C1–H4": 1.1, "C1–Si5": 1.88, "Si5–Cl6": 2.11}, "bader_charge_e": -0.55, "bader_charges_e": {"C1": -0.72, "H2": 0.03, "H3": 0.02, "H4": 0.04, "Si5": 1.44, "Cl6": -0.75, "Cl7": -0.6}, "work_function_eV": {"clean": 4.45, "with_it": 4.74}, "d_band_centre_of_the_bonded_atoms_when_clean_eV": -0.11, "largest_move_of_a_slab_atom_Å": 0.14, "wavenumbers_cm-1": "59i 33 46 62 101 132 149 165 180 233 275 464 675 723 775 1218 1384 1388 2926 3003 3041", "structure_Å": "C1 0.00 0.00 3.59; H2 0.10 1.01 4.03; H3 -1.00 -0.08 3.15; H4 0.12 -0.75 4.39; Si5 1.31 -0.18 2.26; Cl6 3.08 -0.55 3.36; Cl7 0.68 -3.03 2.35; Mo(s) 1.38 0.53 -0.07; Mo(s) 0.54 -3.81 -0.03"}}, "notes": ["In RPBE the top lies below the reactants or the products, so the barrier is only the rise to the higher of those."], "run_times": ["a search for a fragment's poses with the learned potential PET-MAD (91 atoms): 456 s on 16 vCPUs (Intel Xeon).", "a search for a step's saddles with the learned potential PET-MAD (91 atoms): 619 s on 16 vCPUs (Intel Xeon).", "rev-vdW-DF2 search for a saddle and its ends in our DFT code, with the learned potential PET-MAD choosing the steps, 2 runs (91 atoms): 373 to 565 s each on 16 vCPUs (AMD EPYC, Intel Xeon).", "rev-vdW-DF2 relaxation of a slab in our DFT code (84 atoms): 23 s on 16 vCPUs (AMD EPYC).", "rev-vdW-DF2 single point on a slab in our DFT code, with a search for lower electronic states, 3 runs (84 to 91 atoms): 23 to 724 s each on 16 vCPUs (AMD EPYC, Intel Xeon).", "r²SCAN+rVV10 single point on a slab in our DFT code, with a search for lower electronic states, 2 runs (84 to 91 atoms): 89 to 142 s each on 16 vCPUs (AMD EPYC).", "optB88-vdW single point on a slab in our DFT code, with a search for lower electronic states, 2 runs (84 to 91 atoms): 34 to 65 s each on 16 vCPUs (AMD EPYC).", "RPBE single point on a slab in our DFT code, with a search for lower electronic states, 2 runs (84 to 91 atoms): 37 to 51 s each on 16 vCPUs (AMD EPYC, Intel Xeon).", "searches for saddles and their ends with a learned potential, and not DFT (91 atoms): 31 s on one shared H100.", "rev-vdW-DF2 force constants of an adsorbate by finite differences in our DFT code, 2 runs (91 atoms): 502 to 614 s each on 16 vCPUs (Intel Xeon)."]}